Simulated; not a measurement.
{"formula": "Ba2Pd4Sn3Ge", "space_group": "P-4m2", "property": "Mössbauer parameters", "of": {"nucleus": "119Sn"}, "method": {"name": "r²SCAN", "program": "dft", "known_error": "In our tests its isomer shifts missed 27 measured ones by 0.12 mm/s on average, and its splittings were typically a quarter off, and too large for tin(II)."}, "notes": ["The parameters are for atoms at rest. Velocities are for the γ ray of 23.87 keV. The splitting has the sign of eQVzz, for the excited level's tabulated quadrupole moment Q of −132 mb (Stone, IAEA, INDC(NDS)-0833, 2021). A site's number counts its element's sites in the structure's order.", "The isomer shift is against CaSnO₃ or SnO₂, from the density at the nucleus by a straight line that is fitted to the measured shifts of 27 sites. How well it ranks similar crystals hasn't been tested.", "Spin–orbit coupling is left out, which can move the gradients at and beside Sn. In our tests it moved some heavy elements' by next to nothing, and Bi's in Bi₂Se₃ by over half."], "structure": {"cell": {"a": 4.711, "c": 10.723}, "sites": [["Ba", "2g", 0, 0.5, 0.2546], ["Pd", "1a", 0, 0, 0], ["Pd", "1b", 0.5, 0.5, 0], ["Pd", "2g", 0, 0.5, 0.6198], ["Sn", "1c", 0.5, 0.5, 0.5], ["Sn", "2g", 0, 0.5, 0.8798], ["Ge", "1d", 0, 0, 0.5]], "relaxed_in": "r²SCAN", "starting_structure": "a calculated one from the Alexandria database"}, "values": {"sites": {"Sn1": {"isomer_shift_mm_per_s": 2.02, "quadrupole_splitting_mm_per_s": 1.24, "Vzz_1e21_V_per_m2": -15.0, "asymmetry": 0, "Vzz_axis": "along c"}, "Sn2": {"isomer_shift_mm_per_s": 1.93, "quadrupole_splitting_mm_per_s": 0.01, "Vzz_1e21_V_per_m2": -0.145, "asymmetry": 0.17, "Vzz_axis": "at right angles to c"}}, "mean_isomer_shift_mm_per_s": 1.96}, "ground_state": {"method": "r²SCAN", "program": "dft", "energy_above_hull_meV_per_atom": 34, "magnetic_order": "none"}, "notes_on_the_results": {"notes": ["By Löwdin's projections, Sn1's valence shell holds 1.40 s and 2.60 p electrons, of which the p orbital along the axis of Vzz holds 1.00 electrons, and the two across it 0.80 each on average; Sn2's valence shell holds 1.40 s and 2.73 p electrons, of which the p orbital along the axis of Vzz holds 0.91 electrons, and the two across it 0.91 each on average. These counts move charge from anions to cations, so they compare only between sites with like neighbours, and to about 0.03 electron. In our tests an imbalance of under 0.2 electron followed the gradient poorly. In a few test crystals an s electron was worth about +3.6 mm/s of shift, and a p electron −0.4."]}, "run_times": {"this_property": ["r²SCAN single point with electric field gradients (10 atoms, 1,620 k-points): 28 s on 16 vCPUs (AMD EPYC).", "r²SCAN single point with electric field gradients (10 atoms, 768 k-points): 65 s on 4 vCPUs (AMD EPYC).", "r²SCAN single point (10 atoms, 384 k-points): 56 s on 4 vCPUs (AMD EPYC).", "Together these used 16 vCPU-minutes."]}}